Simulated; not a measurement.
{"formula": "C13H17N3O4", "space_group": "P-1", "property": "band gap", "method": {"name": "HSE06, without phonons or spin–orbit coupling, but for the values that name the coupling", "program": "dft", "known_error": ""}, "structure": {"cell": {"a": 8.004, "b": 9.789, "c": 10.214, "alpha": 116.79, "beta": 111.1, "gamma": 92.03}, "sites": [["C", "2i", 0.0054, 0.1941, 0.4605], ["C", "2i", 0.0293, 0.7625, 0.3047], ["C", "2i", 0.0672, 0.177, 0.6085], ["C", "2i", 0.1076, 0.2795, 0.3019], ["C", "2i", 0.1395, 0.7071, 0.5267], ["C", "2i", 0.1619, 0.6892, 0.3766], ["C", "2i", 0.2706, 0.8918, 0.083], ["C", "2i", 0.3183, 0.7668, 0.6726], ["C", "2i", 0.3229, 0.1963, 0.4753], ["C", "2i", 0.3369, 0.1222, 0.0614], ["C", "2i", 0.3712, 0.6788, 0.75], ["C", "2i", 0.3933, 0.3491, 0.0329], ["C", "2i", 0.4306, 0.913, 0.7278], ["H", "2i", -0.0068, 0.3368, 0.2896], ["H", "2i", 0.0131, 0.7649, 0.196], ["H", "2i", 0.0529, 0.9203, 0.6507], ["H", "2i", 0.0632, 0.1599, 0.2], ["H", "2i", 0.0788, 0.5882, 0.4939], ["H", "2i", 0.1361, 0.9138, 0.0772], ["H", "2i", 0.1752, 0.1171, 0.6354], ["H", "2i", 0.2239, 0.3484, 0.3092], ["H", "2i", 0.2121, 0.3891, 0.553], ["H", "2i", 0.2527, 0.8026, 0.963], ["H", "2i", 0.2753, 0.0711, 0.3869], ["H", "2i", 0.2699, 0.386, 0.044], ["H", "2i", 0.3308, 0.8506, 0.1682], ["H", "2i", 0.3637, 0.2752, 0.9057], ["H", "2i", 0.3816, 0.2123, 0.5965], ["H", "2i", 0.4273, 0.2532, 0.4595], ["H", "2i", 0.4963, 0.548, 0.9107], ["O", "2i", 0.1839, 0.0769, 0.9477], ["O", "2i", 0.268, 0.621, 0.3263], ["O", "2i", 0.2726, 0.5519, 0.7128], ["O", "2i", 0.3881, 0.9967, 0.6644], ["N", "2i", 0.1654, 0.2724, 0.4538], ["N", "2i", 0.3972, 0.0372, 0.1387], ["N", "2i", 0.4555, 0.2614, 0.1178]], "relaxed_in": "r²SCAN+rVV10", "starting_structure": "a measured one from the Crystallography Open Database"}, "values": {"band_gap_eV": 3.24, "gap_type": "direct", "valence_top_at": "Γ", "conduction_bottom_at": "Γ", "least_direct_gap_eV": 3.24, "band_gap_with_spin_orbit_eV": 3.24}, "ground_state": {"method": "r²SCAN+rVV10", "program": "dft", "energy_above_hull_meV_per_atom": 185, "band_gap_eV": 2.29, "magnetic_order": "none"}, "notes_on_the_results": {"notes": ["Spin–orbit coupling doesn't change the gap in r²SCAN on this structure, and so is taken not to change HSE06's.", "The remaining notes are on the crystal's structure and ground state.", "Its volume ends 5% smaller than in the measured structure from which it began. The calculation leaves out thermal and zero-point expansion."]}, "run_times": {"this_property": ["HSE06 single point with band energies (74 atoms, 12 k-points, bands at 6 k-points): 25 s on 32 vCPUs (AMD EPYC).", "r²SCAN single point, 2 runs (74 atoms): 12 s (3×3×3 k-mesh) and 38 s (64 k-points) on 16 vCPUs.", "r²SCAN single point with band energies, 2 runs (74 atoms, 3×3×3 k-mesh): 11 s (bands at 7 k-points) and 22 s (bands at 68 k-points) on 16 vCPUs.", "r²SCAN+SOC single point with band energies (74 atoms, 3×3×3 k-mesh, with a search for the band edges over many further k-points): 36 s on 16 vCPUs (AMD EPYC).", "Together these used 45 vCPU-minutes.", "Of these, the runs added for a study of the band edges with spin–orbit coupling (methods run: r²SCAN, r²SCAN+SOC) used 32 vCPU-minutes.", "A calculation may also rest on runs that weren't added for it."]}}